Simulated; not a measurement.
{"film": "amorphous In–Ga oxide (In:Ga = 3:1)", "defect": "one N in place of an O", "series": "N atoms in place of O in amorphous In–Ga oxide (In:Ga = 3:1), from site to site", "method": "Plane-wave PAW DFT in our DFT code, at the one k-point (¼, ¼, ¼) and at the film's own fixed lattice. r²SCAN found the structures, with the middle of a smooth cutoff at 330 eV in the searches and then at 540 eV. HSE06, DD-PBE0 and HISS are single points at those structures, at 510 eV. DD-PBE0 has 1/ε∞ = 0.255 of exact exchange, by the film's calculated ε∞, and HISS is a double range-separated hybrid. An even number of electrons was relaxed without spin, and then tested for a lower magnetic state in r²SCAN, but not in the hybrids. \"HSE06, relaxed\" is no single point, but has each structure converged again in HSE06. At each charge DFT relaxed starting structures about the site. Where a first round of those gave a form of the wanted sort, with an even number of electrons, a learned potential proposed more. The lowest form of that sort was taken, which needn't be the lowest in the cell. Where hops were searched, it then settled, step by step, into any lower minimum that it reaches with its charge kept, either over less than 0.2 eV or, if that minimum is no hop away, by a way no higher than its lowest hop. The film wasn't annealed about it. At −1 it's the ion N³⁻ at the chosen O's site, or within 2.5 Å of it. At 0 that N has one hole, and at +1 it's bonded to a neighbouring O, wherever the two then lie. A lone N with two holes, or one that is bonded to several O, wasn't searched. A single hole counts as trapped if two atoms have at least 0.45 of its spin in r²SCAN, by Hirshfeld's moments. r²SCAN tends to spread a hole, and to distort the film too little about it. It may find none where a hybrid would, and the hybrids' single points may bind one too weakly. That, or a missed form, would make the correlation energy U too low. A formation energy has the Fermi level at the same method's conduction edge, counts N from ½N₂ and O from ½O₂ at rest, and has Kumagai and Oba's correction for a charge's images. A level (q/q′) is the Fermi level at which those charges' lowest forms tie. Unless they say otherwise, levels are counted from the same method's conduction edge in the perfect cell, with its atoms at rest, so a positive one is in the band. The valence edge is that cell's highest filled level, and a level under it means that the holes would rather be in the band. Two charges' forms may lie at different places, and what is calculated from both then includes the energy of that move. The edges are from a 2×2×2 mesh through Γ. Electrons that spread over more than a quarter of the atoms are the band's, and give no value. Atoms' charges and spins, lengths and harmonic wavenumbers are r²SCAN's, the last with all but the defect's own atoms held. A free energy adds the ideal gases, those atoms' modes and an O₂'s spin states, less the chosen O's three modes for each O of the film that those atoms include or replace, and no other change in the film's vibrations or edges. To see whether the glass itself had relaxed, each of r²SCAN's forms was undone and relaxed, which can miss a gain. A form one hop away wasn't, and may include one. It's the end of a hop that was recorded, and others may end lower. In, Ga and Zn count as bonded to O, F or N within 2.65, 2.35 and 2.5 Å, and to Cl within 0.35 more. Two anions are bonded within 2.1 Å, or 2.3 with Cl. A metal's count of O leaves out an added O₂. Its bond to O is broken or made if it passes that length by 0.15 Å on both sides. Coordinates are in Å from the middle of the defect's anions, or from the O that has most of a lone hole, as are a form's distances to the chosen site and to other forms. The film's change leaves out any atom that is added or taken out, with its bonds.", "film's_making": "The film is modelled by 8 cubic, periodic and stoichiometric cells of 180 atoms, with no surface and no hydrogen of their own. A learned potential cooled each from a melt, at 10 K/ps from 1,900 to 700 K, at no pressure. r²SCAN relaxed the cells to zero pressure, though a cube keeps a shear stress of about 1 GPa, and aged them: it put a vacancy (neutral, and +2) or a proton at each O, or a hydride beside each metal atom, relaxed, undid that and relaxed again, and kept any form that was over 0.04 eV lower with no O–O or metal–metal bond. A wider search can still find lower ones. A sputtered or ALD film isn't made so, and its structure may differ.", "known_errors": "At 30 sites of ten such defects in three compositions, r²SCAN's search was repeated with up to twice the starts and other random shakes. Of their 55 forms, 51 kept their energy within 0.05 eV. The other four differed by 0.3 to 0.5 eV (20 to 35% of r²SCAN's mean gap), two each way, so a search can miss a lower form. In cells four times as large, relaxed again in r²SCAN at the lower cutoff and with no new search, 55 formation energies moved by 0.13 eV, and 39 levels by 0.12 (root mean squares; both about 9% of that gap). Those of charged added O, of two holes and of two trapped electrons moved by up to 0.5. At the same structures, 16 r²SCAN levels differed in VASP by 0.04 eV, and 47 formation energies by 0.08 (root mean squares; 3 and 6% of that gap). From each method's conduction edge, 27 two-electron levels of added O, and of N, F or Cl in an O's place, lay on average 0.60 eV higher in r²SCAN than in the RPA with G₀W₀'s edge, and 0.42 higher in HSE06 (20 and 14% of G₀W₀'s gap). DD-PBE0's and HISS's differed from the RPA's by 2 and 4% of it (root mean squares).", "lab_check": "No energy or level of this defect in an amorphous film was compared with a measurement, so those and their trends with composition are unchecked. In crystals, the enthalpies of making Zn₃N₂, GaN and InN from their metals' oxides and N₂, with O₂ given off, were compared with measured ones, at 298 K and with r²SCAN's harmonic modes. HSE06's were 8% too low (0.39 eV for each N; a root mean square), which misses our bar of 0.2 eV, DD-PBE0's 8%, r²SCAN's 6% and HISS's 3%. HSE06's changes between metals were off by 22% of the measured changes, within our bar of 50%. In crystalline ZnO, the (0/−1) level's depth under the conduction edge was compared with a measured optical threshold. HSE06's was 45% too shallow (0.95 eV), which misses our bar of 0.3 eV, r²SCAN's 72%, DD-PBE0's 30% and HISS's 27%, though a threshold can overstate a level's depth. There HSE06 puts most of the neutral form's hole on N, as is observed. The level's change between oxides is unchecked. HSE06's gap of amorphous InGaZnO₄ is 21% under measured ones, and DD-PBE0's and HISS's are 8 to 9% over.", "cell": {"atoms": "In54 Ga18 O108", "side_Å": 13.35, "film's_density_g/cm³": 6.51}, "site": "cell 3, site 142 (InGa2), an O that was chosen at random, apart from its cell's others", "that_O_in_the_perfect_film": {"its_metals_(and_how_many_O_each_has)": "Ga at 1.84 Å (4 O), Ga at 1.88 Å (4 O), In at 2.18 Å (6 O)", "Bader_charge_e": -1.31, "electron's_potential_energy_over_the_mean_at_O_eV": -0.38, "atoms_within_3.5_Å_of_it_xyz": "O 0.00 0.00 0.00; Ga -0.38 0.97 1.52; Ga 1.72 0.69 -0.30; In -1.66 0.33 -1.38; O 1.35 1.29 2.02; O -0.15 1.56 -2.37; O -1.41 -0.05 2.62; O -0.79 -1.41 -2.51; O 1.65 2.49 -0.53; O -2.85 -1.04 -0.31; O 2.28 0.08 -2.10; In -2.15 -1.81 1.44; O 3.16 -0.31 0.35; Ga -0.12 -2.88 -1.51; O -0.93 2.71 1.60; O -2.83 1.80 -0.37; O -1.25 -3.23 -0.15; In 0.71 -0.21 -3.40; O 1.61 -2.92 -1.04"}, "cell's_gap_eV": {"r²SCAN": 1.28, "HSE06": 2.26, "DD-PBE0": 3.0, "HISS": 3.2, "HSE06, relaxed": 2.31}, "calculated_static_permittivity_in_the_correction": 15.0, "charges": [{"charge": "+1", "starting_structures": "33", "it_is": "N bonded to an O", "bonds": ["O–N at 1.462 Å"], "its_anions": [{"atom": "O", "its_metals_(and_how_many_O_each_has)": "Ga at 2.10 Å (5 O), In at 2.19 Å (6 O)", "Bader_charge_e": -0.83}, {"atom": "N", "its_metals_(and_how_many_O_each_has)": "Ga at 1.89 Å (3 O), Ga at 1.96 Å (3 O), In at 2.17 Å (4 O)", "Bader_charge_e": -0.92}], "from_the_chosen_site_Å": 0.69, "film's_change": {"furthest_move": "O by 2.66 Å", "move_over_0.5_Å": "2 O", "bonds_broken": "2 In–O", "bonds_made": "1 In–O and 1 Ga–O"}, "atoms_within_3.5_Å_xyz": "O -0.10 -0.70 0.20; N 0.10 0.70 -0.20; Ga -0.18 1.68 1.40; Ga 1.93 1.34 -0.49; Ga -0.11 -2.02 -1.44; In -1.43 1.21 -1.64; In -1.86 -1.17 1.40; O -0.75 -0.64 -2.62; O -1.18 0.68 2.56; O -1.78 -2.42 -0.54; O 1.70 -2.25 -1.22; O 1.55 1.98 1.88; O 3.41 0.39 0.16; O 2.48 0.71 -2.29; O 0.07 2.29 -2.62", "its_own_atoms'_wavenumbers_cm⁻¹": [916, 658, 600, 428, 389, 249], "highest_filled_Kohn–Sham_level,_where_it's_over_the_valence_edge_and_lies_at_the_defect,_from_the_conduction_edge_eV": {"r²SCAN": -1.02, "HSE06": -1.97, "DD-PBE0": -2.71, "HISS": -2.88, "HSE06, relaxed": -1.93}, "formation_energy_eV": {"r²SCAN": 4.97, "HSE06": 5.07, "DD-PBE0": 5.42, "HISS": 5.86, "HSE06, relaxed": 5.1}, "of_which_the_images'_correction_in_r²SCAN_eV": 0.1, "to_add_for_a_free_energy_eV": {"against": "1 bar of N₂ and 0.2 bar of O₂", "100 °C": -0.06}}, {"charge": "0", "starting_structures": "7, of which 2 shared their charge with a band, or had no bond to hold it", "its_anions": [{"atom": "N", "its_metals_(and_how_many_O_each_has)": "Ga at 1.89 Å (3 O), Ga at 1.91 Å (3 O), In at 2.19 Å (5 O)", "Bader_charge_e": -1.2, "spin": 0.72}], "atoms_with_at_least_0.1_of_the_hole's_spin": [{"atom": "N", "its_metals_(and_how_many_O_each_has)": "Ga at 1.89 Å (3 O), Ga at 1.91 Å (3 O), In at 2.19 Å (5 O)", "Bader_charge_e": -1.2, "spin": 0.72, "is_the_defect's_own_atom": true}], "from_the_chosen_site_Å": 0.11, "film's_change": {"furthest_move": "In by 0.10 Å"}, "atoms_within_3.5_Å_xyz": "N 0.00 0.00 0.00; Ga -0.38 0.96 1.59; Ga 1.77 0.66 -0.28; In -1.74 0.24 -1.32; O -0.14 1.51 -2.22; O 1.31 1.29 2.20; O -0.82 -1.48 -2.46; O 1.67 2.46 -0.42; O -1.41 -0.07 2.71; O 2.33 0.05 -2.06; O -2.90 -1.10 -0.21; O 3.21 -0.30 0.42; In -2.19 -1.83 1.55; Ga -0.14 -2.92 -1.43; O -0.95 2.69 1.70; O -2.85 1.76 -0.30; In 0.69 -0.27 -3.28; O 1.60 -2.93 -0.97; O -1.26 -3.26 -0.05", "formation_energy_eV": {"r²SCAN": 4.72, "HSE06": 4.78, "DD-PBE0": 4.78, "HISS": 4.83, "HSE06, relaxed": 4.78}}, {"charge": "−1", "starting_structures": "25", "it_is": "a nitride ion", "its_anions": [{"atom": "N", "its_metals_(and_how_many_O_each_has)": "Ga at 1.86 Å (3 O), Ga at 1.89 Å (3 O), In at 2.12 Å (5 O)", "Bader_charge_e": -1.59}], "from_the_chosen_site_Å": 0.17, "film's_change": {"furthest_move": "In by 0.53 Å", "move_over_0.5_Å": "1 In", "bonds_broken": "1 In–O", "bonds_made": "1 In–O"}, "atoms_within_3.5_Å_xyz": "N 0.00 0.00 0.00; Ga -0.33 1.10 1.46; Ga 1.67 0.79 -0.38; In -1.56 0.52 -1.34; In -2.02 -1.57 1.36; O 1.35 1.51 2.09; O -0.76 -1.24 -2.60; O -1.39 0.16 2.66; O -2.91 -0.81 -0.34; Ga -0.07 -2.63 -1.52; O -0.09 1.80 -2.52; O 1.69 2.61 -0.61; O 2.33 0.22 -2.18; O 3.23 -0.08 0.29; O -1.27 -3.03 -0.22; O 1.66 -2.77 -1.05; O -0.93 2.86 1.59; O -2.81 2.01 -0.44", "its_own_atoms'_wavenumbers_cm⁻¹": [664, 622, 412], "highest_filled_Kohn–Sham_level,_where_it's_over_the_valence_edge_and_lies_at_the_defect,_from_the_conduction_edge_eV": {"r²SCAN": -0.71, "HSE06": -1.53, "DD-PBE0": -2.25, "HISS": -2.3, "HSE06, relaxed": -1.56}, "formation_energy_eV": {"r²SCAN": 4.33, "HSE06": 4.19, "DD-PBE0": 3.88, "HISS": 4.03, "HSE06, relaxed": 4.15}, "of_which_the_images'_correction_in_r²SCAN_eV": 0.09, "to_add_for_a_free_energy_eV": {"against": "1 bar of N₂ and 0.2 bar of O₂", "100 °C": -0.06}}], "between_the_charges'_forms_in_r²SCAN_Å": {"+1 and 0": 0.8, "+1 and −1": 0.5, "0 and −1": 0.2}, "levels_from_the_conduction_edge_eV": {"(+1/−1)": {"r²SCAN": -0.32, "HSE06": -0.44, "DD-PBE0": -0.77, "HISS": -0.92, "HSE06, relaxed": -0.47}, "(+1/0)": {"r²SCAN": -0.25, "HSE06": -0.29, "DD-PBE0": -0.64, "HISS": -1.04, "HSE06, relaxed": -0.32}, "(0/−1)": {"r²SCAN": -0.38, "HSE06": -0.59, "DD-PBE0": -0.9, "HISS": -0.79, "HSE06, relaxed": -0.63}}, "those_levels_over_the_valence_edge_eV": {"(+1/−1)": {"r²SCAN": 0.96, "HSE06": 1.82, "DD-PBE0": 2.23, "HISS": 2.29, "HSE06, relaxed": 1.83}, "(+1/0)": {"r²SCAN": 1.03, "HSE06": 1.97, "DD-PBE0": 2.36, "HISS": 2.16, "HSE06, relaxed": 1.99}, "(0/−1)": {"r²SCAN": 0.9, "HSE06": 1.68, "DD-PBE0": 2.1, "HISS": 2.41, "HSE06, relaxed": 1.68}}, "correlation_energy_U,_the_second_electron's_level_less_the_first's_eV": {"r²SCAN": -0.13, "HSE06": -0.29, "DD-PBE0": -0.26, "HISS": 0.25, "HSE06, relaxed": -0.3}, "stablest_of_these_charges_at_the_conduction_edge,_before_any_hop": {"r²SCAN": "−1", "HSE06": "−1", "DD-PBE0": "−1", "HISS": "−1", "HSE06, relaxed": "−1"}, "those_methods_agree_on_it": true, "formation_energy_of_this_site's_bare_vacancy,_before_any_settling_elsewhere,_by_charge_eV": {"+2": {"r²SCAN": 3.66, "HSE06": 3.76, "DD-PBE0": 4.42, "HISS": 4.85, "HSE06, relaxed": 3.8}, "0": {"r²SCAN": 4.08, "HSE06": 3.99, "DD-PBE0": 4.02, "HISS": 4.51, "HSE06, relaxed": 3.99}}, "energy_of_filling_it_from_½N₂,_with_electrons_at_the_conduction_edge_eV": {"from charge 0 to −1": {"r²SCAN": 0.25, "HSE06": 0.2, "DD-PBE0": -0.13, "HISS": -0.48, "HSE06, relaxed": 0.16}, "from charge +2 to −1": {"r²SCAN": 0.67, "HSE06": 0.43, "DD-PBE0": -0.54, "HISS": -0.82, "HSE06, relaxed": 0.35}}, "note_on_the_runs": "A run of rough relaxations has up to four, with the time of all and the steps of the longest.", "run_times": ["rough r²SCAN relaxations of a search, in our DFT code, 32 runs (180 atoms): 81 to 1,504 s each on 4 vCPUs (AMD EPYC, Intel Xeon).", "relaxations with a learned potential, and not DFT, 2 runs (180 atoms): 6 to 7 s each on one shared H100.", "r²SCAN relaxation and single point, in our DFT code, 4 runs (180 atoms): 290 to 867 s each on 8 vCPUs (AMD EPYC, AMD EPYC 9755, Intel Xeon).", "single points in HSE06, DD-PBE0, HISS, with the search for lower states, in our DFT code, 3 runs (180 atoms): 53 to 118 s each on one H100.", "HSE06 relaxation and single point, in our DFT code, 3 runs (180 atoms): 28 to 50 s each on one H100.", "r²SCAN force constants by finite differences, in our DFT code, 3 runs (180 atoms): 200 to 411 s each on 8 vCPUs (AMD EPYC).", "the molecule N₂ in each method, with its modes, in our DFT code (2 atoms): 208 s on 8 vCPUs (AMD EPYC 9755).", "the molecule O₂ in each method, in our DFT code (2 atoms): 43 s on one H200.", "rough r²SCAN relaxations of a search, in our DFT code (180 atoms): 38 s on 8 vCPUs (AMD EPYC).", "single points in HSE06, DD-PBE0, HISS, with the search for lower states, in our DFT code (180 atoms): 824 s on 16 vCPUs (AMD EPYC).", "HSE06 relaxation and single point, in our DFT code (180 atoms): 433 s on 16 vCPUs (AMD EPYC).", "single points in r²SCAN, HSE06, DD-PBE0, HISS, with the search for lower states, in our DFT code (180 atoms): 4,662 s on 32 vCPUs (Intel Xeon).", "single points in HSE06, with the search for lower states, in our DFT code (180 atoms): 46 s on one H100."]}